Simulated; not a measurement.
{"material": "amorphous Sr₀.₆La₀.₄O₀.₈₇N₀.₂₂ on GaN", "family": "amorphous insulators on GaN and silicon carbide", "design": {"channel": "GaN", "host": "Sr", "guest": "La", "share": 0.4, "nitrogen": 0.2}, "what": "band alignment of amorphous Sr₀.₆La₀.₄O₀.₈₇N₀.₂₂ on GaN(0001)", "method": "The line-up is the mean of 10 stacks in r²SCAN, and the insulator's edges are the median of 6 vibrating cells in dielectric-dependent PBE0. All were quenched with the learned potential PET-MAD. The channel's edges are HSE06's, with spin–orbit coupling. The code is our DFT code, but for the channel's lattice and spin–orbit shift and the permittivity, which are VASP's. The interfaces are abrupt, with no interlayer. A stack has a gap if r²SCAN gives it over 0.3 eV at its one k-point. The others are averaged in, and the barriers are unsound if they are the majority. The optical permittivity is from r²SCAN in VASP.", "check_against_measurements": {"summary": "Barriers for holes were compared with 18 photoemission values from three groups, mostly of simple oxides on GaN. A change of insulator within one group's values was 0.63 eV off, against 1.03 eV for predicting no change, but among the metal oxides alone it was hardly better than predicting no change. Barriers for electrons failed the same check (1.6 eV off, no better than no change), and oxynitrides, the interface's own dipole and the other properties are unchecked.", "properties": {"barrier for holes": {"bar": "missed, with an error in a change of 0.63 eV, where 0.5 was allowed and predicting no change gives 1.03", "least_change_taken_as_resolved": "0.65 eV"}}, "failed": {"barrier for electrons": "an error in a change of 1.63 eV, against a bar of 0.50 and 1.60 for predicting no change"}}, "known_limit": "Against 12 measured cases on GaN and SiC, ten of this method's conduction edges were within about 0.8 eV, as often high as low. MgO's was about 3 eV too low, and that of an oxide of Al and Ti 1.5 eV too high. So a change in the barrier for electrons between insulators was no better than predicting none.", "caveats": ["By our own rule, a cell is partly crystallised if its cations' strongest Bragg peak is over half a perfect crystal's. Glassy ones have 0.15 to 0.4 of it, and some lie between.", "The hybrid's gaps of these glasses can miss those of real films by about 2 eV either way. Silica's is 9.9 eV against a measured 8.9 (Afanas'ev and Stesmans, 2000), and MgO's barriers on GaN are 2.3 eV for holes and 0.1 for electrons, against a measured 1.2 and 2.8 (Supardan and colleagues, 2019)."], "percent_of_stacks_with_a_gap": 60.0, "channel_gap_ev": 3.154, "values": {"electron_barrier_ev": 0.138, "hole_barrier_ev": -0.86, "insulator_gap_ev": 2.432, "density_g_cm3": 4.914, "optical_permittivity": 4.125}, "standard_errors_of_sampling": {"electron_barrier_ev": 0.222, "hole_barrier_ev": 0.183, "insulator_gap_ev": 0.123, "density_g_cm3": 0.096, "optical_permittivity": 0.105}, "partly_crystallised_but_counted_with_the_rest": {"stacks": "0 of 10", "cells_of_the_glass": "1 of 6"}, "definitions": "The barrier for holes is the channel's valence edge less the insulator's, and that for electrons is the insulator's conduction edge less the channel's. By our own rule, the glass's valence edge passes over one filled level for every 20 anions, which in oxides usually puts it 0.2 to 0.7 eV under the highest, and with nitrogen can put it further. Its conduction edge passes over up to as many empty levels that are spread over fewer than ten atoms.", "run_times": ["r²SCAN and HSE06 on the channel's crystal in our DFT code (4 atoms): 11 s on 16 vCPUs (Intel Xeon).", "melt, quench and vibrations of the glass with PET-MAD, 6 runs (94 atoms): 2,348 to 2,632 s each on 4 vCPUs (AMD EPYC).", "r²SCAN relaxation of the glass in our DFT code, 6 runs (94 atoms): 159 to 2,312 s each on 16 vCPUs (AMD EPYC, Intel Xeon).", "levels of the glass in our DFT code, once with HSE06 and twice with dielectric-dependent PBE0, 6 runs (94 atoms): 285 to 1,768 s each on 16 vCPUs (AMD EPYC, Intel Xeon).", "melt and quench of the insulator on the channel with PET-MAD, 10 runs (281 atoms): 845 to 4,415 s each on 16 vCPUs (AMD EPYC, Intel Xeon).", "r²SCAN relaxation of the stack in our DFT code, 10 runs (371 atoms): 680 to 1,372 s each on 16 vCPUs (AMD EPYC, Intel Xeon)."]}